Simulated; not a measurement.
{"formula": "Nb5B6", "space_group": "Cmmm", "property": "core-level shift in X-ray photoemission", "of": {"line": "Nb 3d", "reference": "niobium, in space group 229"}, "method": {"name": "r²SCAN without spin–orbit coupling, with a core electron lifted to the Fermi level on one atom in a supercell of 99 atoms, and the valence electrons relaxed (ΔSCF). Our own script subtracts the reference crystal's result", "program": "VASP 6.6.1", "known_error": "In our tests on 43 lines of metals it missed the measured shifts by 0.3 eV on average, and Pd's and Pt's in intermetallics were about 0.6 too high."}, "notes": ["The sites of Nb are numbered as the structure lists them, and a value without a site is the mean over its atoms.", "A positive shift is a higher binding energy than the reference's. The initial-state part is from the level's depth in the ground state, and the screening part is positive where the hole is screened less well than in the reference. Satellites, vibrations and surfaces are left out.", "The level's depth is from the crystal's own cell, and the screening part from two runs of the supercell with the same settings, with the hole and without. There the hole's atom is a species of its own, and the others may have softer PAW files.", "The reference was calculated at its measured structure."], "values": {"binding_energy_from_the_fermi_level_eV": 203.36, "binding_energy_shift_eV": 1.06, "initial_state_part_eV": 0.9, "screening_part_eV": 0.16, "binding_energy_from_the_fermi_level_by_site_eV": {"Nb1": 203.89, "Nb2": 203.25, "Nb3": 203.19}, "binding_energy_shift_by_site_eV": {"Nb1": 1.59, "Nb2": 0.95, "Nb3": 0.89}, "initial_state_part_by_site_eV": {"Nb1": 1.47, "Nb2": 0.79, "Nb3": 0.72}, "screening_part_by_site_eV": {"Nb1": 0.12, "Nb2": 0.16, "Nb3": 0.17}, "counted_from": "the Fermi level", "reference_counted_from": "the Fermi level"}, "structure": {"cell": {"a": 3.154, "b": 22.803, "c": 3.305}, "sites": [["Nb", "2a", 0, 0, 0], ["Nb", "4i", 0, 0.3858, 0], ["Nb", "4j", 0, 0.1943, 0.5], ["B", "4i", 0, 0.2726, 0], ["B", "4j", 0, 0.0817, 0.5], ["B", "4j", 0, 0.4604, 0.5]], "relaxed_in": "r²SCAN", "starting_structure": "a calculated one from the Materials Project"}, "ground_state": {"method": "r²SCAN", "program": "our DFT code", "energy_above_hull_meV_per_atom": 0, "magnetic_order": "none"}, "run_times": {"this_property": ["VASP, r²SCAN ground state with its core levels, 2 runs: 19 s (1 atom, 23×23×23 k-mesh) and 2.3 min (11 atoms, 880 k-points) on 16 vCPUs (AMD EPYC).", "VASP, r²SCAN ΔSCF core-level binding energy from a ground state and a core-hole run, 4 runs: from 7.2 min (27 atoms, 4×4×4 k-mesh) to 58 min (99 atoms, 24 k-points) on 16 vCPUs, summing to 1.9 h.", "Together these used 31 vCPU-hours.", "Its runs, timed or not, include those on its reference."]}}